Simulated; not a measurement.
{"formula": "SrHI", "space_group": "P4/nmm", "property": "lattice thermal conductivity", "of": {"temperature_K": 300}, "method": {"name": "the phonons' Boltzmann equation with three-phonon, four-phonon and isotope scattering, and wave-like tunnelling between branches, on forces from r²SCAN+rVV10", "program": "The DFT code, phono3py 4.13 and FourPhonon 1.3, with our own scripts for the force constants", "known_error": "In our test of r²SCAN+rVV10 near 300 K on 14 crystals of layers or chains, and none of molecules, it was typically a factor of 1.4 from the measured value, and mostly too high. None of those was a metal or a magnet, or held hydrogen."}, "notes": ["The crystal is taken as perfectly ordered, and any mixing of its elements on one kind of site, as in a solid solution, would usually lower the conductivity, and greatly if their masses differ widely.", "The conductivity is a mean over directions, for the perfect lattice as it is at 0 K, whether or not that survives to this temperature.", "The force constants were fitted to the forces in 108 randomly displaced supercells, with Born charges found by perturbation theory with r²SCAN.", "Across weak bonds the value is the least sure: in three layered crystals, other random supercells moved it by 11 to 24%, and the ratio of the best direction to the worst by up to 37%.", "The strongest bonds set the cubic forces' share, which says little of a loosely held atom.", "The carriers' medians are weighted by the heat that each mode carries, and that of the free path needn't be the product of the other two. These medians follow whichever modes still carry the heat, so more scattering can raise them.", "Branches are counted from the lowest at each wavevector.", "The phonons' mesh has 2,025 wavevectors, and a listed mode's share of the heat is that of all its equivalent wavevectors together. The modes nearest Γ also stand for the longer waves that the mesh misses, so their shares, and those of the lowest frequencies, depend on the mesh.", "Tunnelling between branches is in the conductivity, and is left out of the shares of the heat and of the medians.", "Hydrogen's zero-point motion is large, and its effect on the force constants is left out. In our test, r²SCAN gave LiH 1.5 times its measured conductivity, and NaH 3 times a pressed pellet's.", "Wavevectors q are in the reciprocal axes of the conventional cell.", "The values leave out spin–orbit coupling.", "The remaining notes are on the crystal's structure and ground state.", "The gap in r²SCAN+rVV10 is typically 20 to 30% too narrow, by our tests.", "With spin–orbit coupling a gap in r²SCAN+rVV10 is usually too narrow, so it needn't be nearer the real one than the gap without."], "structure": {"origin_choice": 2, "cell": {"a": 4.303, "c": 8.381}, "sites": [["Sr", "2c", 0.25, 0.25, 0.1551], ["H", "2a", 0.75, 0.25, 0], ["I", "2c", 0.25, 0.25, 0.6678]], "relaxed_in": "r²SCAN+rVV10", "starting_structure": "a calculated one from the Materials Project"}, "values": {"conductivity_W_per_m_K": 2.6, "conductivity_by_axis_W_per_m_K": {"a": 3.1, "b": 3.1, "c": 1.6}, "isotopically_pure_conductivity_W_per_m_K": 2.6, "conductivity_in_100_nm_grains_W_per_m_K": 2.1, "conductivity_by_axis_within_one_100_nm_grain_W_per_m_K": {"a": 2.4, "b": 2.4, "c": 1.4}, "frequency_below_which_heat_is_carried_in_100_nm_grains_cm-1": {"50%": 56, "90%": 106}, "percent_of_heat_by_the_lowest_three_branches_in_100_nm_grains": 63, "lattice_thermal_diffusivity_mm2_per_s": 2.2, "isochoric_heat_capacity_MJ_per_m3_K": 1.21, "heat_carriers": {"median_free_path_nm": 12, "median_speed_km_per_s": 1.7, "median_lifetime_ps": 7.3, "percent_of_heat_capacity_that_carries_half_the_heat": 5.3}, "frequency_below_which_heat_is_carried_cm-1": {"50%": 50, "90%": 94}, "percent_of_heat_by_frequency_cm-1": {"0 to 20": 18, "20 to 40": 20, "40 to 60": 25, "60 to 80": 23, "80 to 100": 4, "100 to 120": 4, "over 120": 5}, "percent_of_heat_by_branch": {"1": 23, "2": 21, "3": 25, "4": 8, "5": 6, "6": 6, "7 to 18": 11}, "modes_that_carry_the_most_heat": [{"branch": 3, "at": "q = (1/15, 0, 0)", "equivalent_wavevectors": 4, "frequency_cm-1": 19, "speed_km_per_s": 3.7, "lifetime_ps": 110, "percent_of_heat": 5.9}, {"branch": 2, "at": "q = (1/15, 1/15, 0)", "equivalent_wavevectors": 4, "frequency_cm-1": 16, "speed_km_per_s": 2.2, "lifetime_ps": 120, "percent_of_heat": 1.9}, {"branch": 3, "at": "q = (1/15, 0, 1/9)", "equivalent_wavevectors": 8, "frequency_cm-1": 23, "speed_km_per_s": 3.4, "lifetime_ps": 24, "percent_of_heat": 1.9}, {"branch": 2, "at": "q = (1/15, 0, 0)", "equivalent_wavevectors": 4, "frequency_cm-1": 12, "speed_km_per_s": 2.4, "lifetime_ps": 63, "percent_of_heat": 1.4}, {"branch": 1, "at": "q = (1/15, 0, 1/9)", "equivalent_wavevectors": 8, "frequency_cm-1": 9, "speed_km_per_s": 1.9, "lifetime_ps": 59, "percent_of_heat": 1.4}, {"branch": 2, "at": "q = (1/15, 1/15, 1/9)", "equivalent_wavevectors": 8, "frequency_cm-1": 19, "speed_km_per_s": 2.2, "lifetime_ps": 39, "percent_of_heat": 1.1}, {"branch": 2, "at": "q = (1/15, 0, 1/9)", "equivalent_wavevectors": 8, "frequency_cm-1": 15, "speed_km_per_s": 2.2, "lifetime_ps": 27, "percent_of_heat": 0.9}, {"branch": 3, "at": "q = (2/15, 0, 0)", "equivalent_wavevectors": 4, "frequency_cm-1": 37, "speed_km_per_s": 3.4, "lifetime_ps": 24, "percent_of_heat": 0.8}], "heat_capacity_weighted_anharmonic_linewidth_percent_of_frequency": 2.8, "cubic_forces_at_classical_thermal_displacements_percent_of_harmonic": 21, "four_phonon_percent_of_heat_carrying_phonons_scattering": 10, "tunnelling_percent_of_conductivity": 3}, "ground_state": {"method": "r²SCAN+rVV10", "program": "dft", "energy_above_hull_meV_per_atom": 0, "magnetic_order": "none"}, "notes_on_the_results": {"notes": ["The conductivity would be 12% higher without four-phonon scattering, and 4% lower in the relaxation-time approximation.", "Our own correction for the longest sound waves, which phono3py's mesh samples poorly, gives 7% of the conductivity.", "The grains' walls are taken to scatter every phonon. The conductivity in grains includes 0.08 W/(m K) of tunnelling, which was calculated again with the walls' scattering added to the modes' widths. The values by axis within one grain include tunnelling.", "By the fitted force constants, the lowest optical mode at Γ is 65 cm⁻¹, moving the atoms mostly perpendicular to c, with 85% of its kinetic energy on I and 15% on Sr; and the lowest mode of the waves that double the cell, at Z, is 29 cm⁻¹, moving the atoms mostly along c, with 53% of its kinetic energy on Sr and 47% on I. Under 40 cm⁻¹ the fit can be off by tens of cm⁻¹, and can hide a weak instability. A mode can be low because its atoms are heavy, so these shares needn't show which atom is held most loosely.", "A separate calculation of its harmonic spectrum, by frozen waves, found no imaginary mode at its own wavevectors."]}, "run_times": {"this_property": ["Drawing of randomly displaced supercells: 1 s on 4 vCPUs (AMD EPYC).", "r²SCAN+rVV10 single point, 88 runs: from 7 s (18 atoms, 6 k-points) to 20 s (30 atoms, 6 k-points) on 4 vCPUs (AMD EPYC), summing to 19 min.", "r²SCAN+rVV10 single point, 24 runs (30 atoms): from 6 s to 9 s (both of those: 2×2×2 k-mesh) on 16 vCPUs (AMD EPYC), summing to 3.0 min.", "r²SCAN DFPT permittivity and Born charges with their ground state (6 atoms, 64 k-points, further k-points of its own for the field's response): 19 s on 4 vCPUs (AMD EPYC).", "phono3py and FourPhonon, phonon Boltzmann transport with three-phonon scattering and randomly sampled four-phonon processes, after a fit of force constants to given forces (6 atoms, 2,025 three-phonon q-points): 4.4 min on 16 vCPUs (AMD EPYC).", "Together these used 3.2 vCPU-hours."]}}